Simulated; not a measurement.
{"formula": "CrRh2Zn", "space_group": "P4/mmm", "property": "altermagnetism and spin splitting", "method": {"name": "r²SCAN", "program": "dft", "known_error": "Its classing of a given order agreed with a second analysis for all 137 antiferromagnets in our tests, so it is as sure as the calculated order and structure."}, "notes": ["These values belong to the calculated collinear order, which may well not be the real one, and another order would have others.", "In the calculated order, spins are opposed in half of the Cr–Cr pairs at 3.00 Å and in all at 4.25 Å. The real crystal's pattern can be another.", "The remaining notes are on the crystal's structure and ground state.", "r²SCAN puts the magnetic metals Cr, Fe and Co too low in energy beside many of their compounds, so one that has been made can seem unstable, most of all where that element is among its competing phases.", "r²SCAN can give a metal moments that are too large, or that the real one lacks, and can choose the wrong order."], "caution": "The crystal's structure or ground state is in some doubt; see the notes after the results.", "values": {"is_altermagnet": false, "largest_spin_moment_within_a_sphere_μB": 2.66}, "structure": {"cell": {"a": 3.003, "c": 5.965}, "sites": [["Cr", "1a", 0, 0, 0], ["Rh", "2h", 0.5, 0.5, 0.2475], ["Zn", "1b", 0, 0, 0.5]], "relaxed_in": "r²SCAN", "starting_structure": "a calculated one from the Alexandria database"}, "ground_state": {"method": "r²SCAN", "program": "dft", "energy_above_hull_meV_per_atom": 12, "magnetic_order": "antiferromagnetic"}, "notes_on_the_results": {"notes": ["It isn't an altermagnet, since a translation takes one spin's atoms to the other's, which makes the two spins' bands the same at every k-point. None of the orders that were searched is one.", "The remaining notes are on the crystal's structure and ground state.", "The crystal lies 12 meV per atom above another structure of this formula, one built by analogy in space group Fm-3m.", "In its magnetic order, a distortion strains the crystal by up to 1.7%, which is averaged out in the structure that is given."]}}